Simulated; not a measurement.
{"formula": "TaW3", "space_group": "Fm-3m", "property": "a calculation that gave no result", "of": {"calculation": "a search for hops corrected by DFT", "settings": {"ion": "W", "by": "interstitial", "directions": 1}}, "method": {"name": "a search for hops corrected by DFT, for the crystal as relaxed in r²SCAN", "program": "UPET 0.3.1, and the DFT code"}, "structure": {"cell": {"a": 6.39}, "sites": [["Ta", "4a", 0, 0, 0], ["W", "4b", 0.5, 0.5, 0.5], ["W", "8c", 0.25, 0.25, 0.25]], "relaxed_in": "r²SCAN", "starting_structure": "an ordered model of a disordered alloy, made by putting other elements into a structure from the Materials Project or the Crystallography Open Database and relaxing it with the learned potential PET-OMat"}, "ground_state": {"method": "r²SCAN", "program": "dft", "energy_above_hull_meV_per_atom": 6, "magnetic_order": "none"}, "notes_on_the_results": {"notes": ["No barrier is given for interstitial W, since DFT didn't settle the saddle in 10 steps from the learned potential's structure. The search ran in the learned potential PET-MAD, in a supercell of 64 atoms that repeats every 11.1 Å, with the crystal's lattice held. The interstitial is neutral, since the crystal is a metal. As the potential relaxes it in this supercell, without DFT, the interstitial can rest in several forms. Form A is a pair of W atoms 2.26 Å apart that share one W1 site. Form B, which is 0.16 eV higher, is a pair of W atoms 2.22 Å apart that share one W1 site. Form C, which is 0.48 eV higher, is a pair of W atoms 2.22 Å apart that share one W2 site. In r²SCAN, form B is the lowest, and form C is 0.35 eV higher and form A is 0.83 eV higher. Energies are counted from the interstitial's lowest form, and the potential's values, in the same supercell, are in brackets. Those, and the lengths of the hops, come from structures that the potential relaxed and DFT didn't. The interstitial's hop calculated in r²SCAN is one from form C to form A, in which 3 atoms move together, by 1.22, 1.13 and 1.09 Å, with its saddle at 1.74 eV (0.50). DFT's steps broke off before they had settled the saddle at 1.74 eV, so that energy is only the last step's, and is no result. The potential's own energies, on structures that it relaxed and DFT didn't, give 0.50 eV in this supercell. Taken as they stand, DFT's give a path in the bc plane at 1.74 eV. That figure comes from a run that broke down, so it is no result. The potential's own figures are also in doubt, since the interstitial's forms shift against each other by 0.80 eV between supercells of 64 and 256 atoms. Within one search, any second potential only recalculates the energies, with no atom moved, and its figures aren't given here."]}, "run_times": {"this_calculation": ["The learned potential PET-MAD, relaxations and nudged elastic bands for an interstitial's hops (65 atoms, at least 7 paths, minima and saddles relaxed again with 257 atoms): 28 min on 16 vCPUs (AMD EPYC).", "The learned potential PET-MAD, finite-difference Hessian to precondition DFT's steps, 4 runs (65 atoms): 41 to 54 s each on 4 vCPUs (Intel Xeon), summing to 3.3 min.", "r²SCAN single point, 19 runs (65 atoms, 4×4×4 k-mesh): 39 s to 2.6 min each on 16 vCPUs (AMD EPYC), summing to 37 min.", "Together these used 18 vCPU-hours."]}}